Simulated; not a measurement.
{"formula": "Cs2CdGe3S8", "space_group": "P2_12_12_1", "property": "the gap in a hybrid made for molecules, with unscreened exchange at long range", "method": {"name": "a long-range corrected hybrid, starting from the crystal as relaxed in r²SCAN+rVV10", "program": "dft", "settings": {"hybrid": "LC-wPBE"}, "run_in": "LC-ωPBE", "as_run": ["The DFT code calculated the crystal as relaxed in r²SCAN+rVV10, with no atom moved, in LC-ωPBE, which has no exact exchange at short range and 100% at long range, on PBE."], "in_general": "CAM-B3LYP (Yanai et al., 2004) and LC-ωPBE (Vydrov and Scuseria, 2006) lack a crystal's screening. Spin–orbit coupling and zero-point motion are left out. Allowing for those, in our tests CAM-B3LYP's gaps were 1 to 3 eV too wide in semiconductors and main-group oxides, and LC-ωPBE's 4 to 5, reaching 5 and 7 with partly filled d shells. CAM-B3LYP was within about 1 eV in alkali halides and alkaline-earth fluorides. The DFT code gives the levels and the moments. Our own scripts find the band edges, taking levels between the k-mesh's points from a like hybrid of shorter range."}, "notes": ["The DFT code calculated the crystal as relaxed in r²SCAN+rVV10, with no atom moved, in LC-ωPBE, which has no exact exchange at short range and 100% at long range, on PBE."], "values": {"band_gap_by_LC-ωPBE_in_eV": 8.45}, "structure": {"cell": {"a": 7.422, "b": 12.317, "c": 17.122}, "sites": [["Cs", "4a", 0.2314, 0.1901, 0.3485], ["Cs", "4a", 0.2466, 0.1273, 0.9469], ["Cd", "4a", 0.026, 1, 0.6527], ["Ge", "4a", 0.0258, 0.5291, 0.3455], ["Ge", "4a", 0.2339, 0.5503, 0.6762], ["Ge", "4a", 0.2398, 0.5582, 0.017], ["S", "4a", 0.0025, 0.1216, 0.7713], ["S", "4a", 0.0056, 0.4186, 0.2383], ["S", "4a", 0.0088, 0.1201, 0.5319], ["S", "4a", 0.0095, 0.4094, 0.4477], ["S", "4a", 0.2137, 0.1309, 0.1506], ["S", "4a", 0.2153, 0.3744, 0.6377], ["S", "4a", 0.2317, 0.382, 0.0539], ["S", "4a", 0.2369, 0.3696, 0.8428]], "relaxed_in": "r²SCAN+rVV10", "starting_structure": "a measured one from the Crystallography Open Database"}, "notes_on_the_results": {"notes": ["Band gap (LC-ωPBE): 8.45 eV, direct, at a point near k = (0, 0.22, 0). The conduction bands are as low at Γ, to within 0.01 eV. r²SCAN+rVV10's own gap is 2.69 eV, and direct. Here k is in the reciprocal axes of the conventional cell."]}, "run_times": {"this_calculation": ["LC-ωPBE single point (56 atoms, 4 k-points): 6.8 min on 32 vCPUs (AMD EPYC).", "The DFT code, double-range-separated hybrid single point with band energies (56 atoms, 4 k-points, bands at 8 k-points): 62 min on 32 vCPUs (AMD EPYC).", "Together these used 37 vCPU-hours."]}}